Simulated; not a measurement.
{"formula": "Y12Co6Pd", "space_group": "Im-3", "property": "plasma frequency and Fermi velocity", "method": {"name": "r²SCAN", "program": "The DFT code and BoltzTraP2 26.3.1", "known_error": "In our tests on 28 metals, its plasma frequencies missed the measured ones by 13% in the median and were mostly too high, most of all in the magnets Fe and FeSn, at 1.7 and 2.6 times the measured."}, "notes": ["BoltzTraP2 interpolated the bands from 518 irreducible k-points. The sums over the Fermi surface are at 300 K, without spin–orbit coupling. The plasma frequency is Drude's, unscreened. All electrons are taken to have one mean free path λ, which isn't calculated. Correlations that make electrons heavier are left out.", "These are the figures of the magnetic order that is given, and can change much with that order.", "The remaining notes are on the crystal's structure and ground state.", "r²SCAN puts the magnetic metals Cr, Fe and Co too low in energy beside many of their compounds, so one that has been made can seem unstable, most of all where that element is among its competing phases.", "r²SCAN can give a metal moments that are too large, or that the real one lacks, and can choose the wrong order."], "caution": "The crystal's structure or ground state is in some doubt; see the notes after the results.", "structure": {"cell": {"a": 9.632}, "sites": [["Y", "24g", 0, 0.1927, 0.2999], ["Co", "12e", 0.1119, 0, 0.5], ["Pd", "2a", 0, 0, 0]], "relaxed_in": "r²SCAN", "starting_structure": "a calculated one from the Alexandria database"}, "values": {"plasma_frequency_eV": 1.61, "rms_fermi_velocity_1e5_m_per_s": 1.71, "resistivity_times_mean_free_path_1e-16_ohm_m2": 36.4, "spin_polarisation_of_current_percent": -5}, "ground_state": {"method": "r²SCAN", "program": "dft", "energy_above_hull_meV_per_atom": 62, "magnetic_order": "ferrimagnetic", "kind_of_order_is_decided_in_this_method": false}, "notes_on_the_results": {"notes": ["The mean plasma frequency is 1.11 eV for the majority spin and 1.17 eV for the minority spin, which add in squares. In these sums the two spins have 0.28 and 0.51 states per eV and atom, with root-mean-square velocities of 1.97 and 1.55 × 10⁵ m/s. With one relaxation time, the current's spin polarisation is 5%, in favour of the minority spin.", "The remaining notes are on the crystal's structure and ground state.", "The magnetic order is undecided, since the lowest states are too close to rank with confidence."]}, "run_times": {"this_property": ["r²SCAN single point with band energies, 10 runs (19 atoms, 6×6×6 k-mesh, spin-polarised): from 22 s (bands at 35 k-points) to 2.5 min (bands at 320 k-points) on 16 vCPUs, summing to 12 min.", "BoltzTraP2, band interpolation and Boltzmann transport, 5 runs (19 atoms): from 5 s (23 bands, 18 irreducible k-points) to 14 s (24 bands, 518 irreducible k-points) on 4 vCPUs (AMD EPYC), summing to 38 s.", "Together these used 3.3 vCPU-hours."]}}